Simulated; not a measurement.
{"formula": "Ca2YW2O8(AsO4)", "space_group": "I4_1/a", "property": "relaxed structure and formation energy", "method": {"name": "r²SCAN", "program": "dft", "known_error": "On oxides and halides in our tests, it missed measured formation enthalpies by 0.07 eV per atom and volumes by 1% on average. Its competing phases and elements may have used any of our builds. Put on one zero, their energies agreed within 0.13 meV per atom in nine of ten, but about one magnetic run in fifty ended in another state."}, "notes": ["A learned potential took the relaxation's first steps, and DFT finished it. No distortion of lower symmetry was looked for, except any that an order of spins or orbitals brings, so the crystal may be unstable against one.", "The values with spin–orbit coupling rest on a further run, with no atom moved. All the others leave it out.", "The hull is built from a list of measured and predicted phases of these elements, in the same method. Most of those were relaxed by a learned potential and then loosely by DFT, which in a few left the potential's cell as it was.", "In our tests the cohesive energies of 22 transition metals missed by 0.4 eV per atom on average, and a compound carries its elements' errors in proportion.", "A label such as O1 counts that element's sites, in the structure's order.", "Our list of phases has no other structure of this formula, so none was compared.", "In a wide-gap oxide of Ti, V, Nb, Ta, Mo or W, the gap in r²SCAN is typically 0 to 15% below the measured edge of absorption, by our tests."], "caution": "Some of these results are doubtful; see the notes after them.", "values": {"formation_energy_eV_per_atom": -2.794, "energy_above_hull_meV_per_atom": 0, "cohesive_energy_eV_per_atom": 6.19, "band_gap_eV": 4.34, "density_g_per_cm3": 5.94, "volume_Å3_per_atom": 12.48, "magnetic_order": "none", "formation_energy_with_spin_orbit_eV_per_atom": -2.788, "band_gap_with_spin_orbit_eV": 4.32, "dimensions_of_bonding": 3, "is_polar": false, "nearest_neighbours_Å": {"As–O": 1.71, "W–O": 1.77, "Y–O": 2.31, "Ca–O": 2.33}, "neighbours": {"Ca": "8 O at 2.33 to 2.62 Å [CaO₈ triangular dodecahedron]", "Y": "8 O (4 at 2.31 and 4 at 2.40 Å) [YO₈ triangular dodecahedron]", "W": "4 O (2 at 1.77 and 2 at 1.82 Å) [WO₄ tetrahedron, angles 104 to 129°]", "As": "4 O at 1.71 Å [AsO₄ tetrahedron, angles 107 to 114°]", "O1": "1 W at 1.77 Å and 2 Ca at 2.45 and 2.46 Å", "O2": "1 W at 1.82 Å, 1 Y at 2.31 Å and 1 Ca at 2.33 Å", "O3": "1 As at 1.71 Å, 1 Y at 2.40 Å and 1 Ca at 2.62 Å"}, "shortest_distances_of_other_pairs_Å": {"Ca–W": 3.64, "Y–W": 3.67, "Ca–Ca": 3.79, "Ca–Y": 3.84}, "lowest_mixture_of_other_formulas": [{"formula": "CaWO4", "space_group": "I4_1/a", "share_of_atoms": 0.667, "formation_energy_eV_per_atom": -2.876, "structure_is_from": "the Materials Project"}, {"formula": "YAsO4", "space_group": "I4_1/amd", "share_of_atoms": 0.333, "formation_energy_eV_per_atom": -2.621, "structure_is_from": "the Materials Project"}], "energy_above_that_mixture_meV_per_atom": -3}, "measured": ["Measured at 293 K: a = 5.135 Å and c = 33.882 Å (Demartin et al., Acta Crystallographica C, 1992; COD 2000801). The relaxed volume is 0.6% larger. In the measured cell, the relaxed fractional coordinates put every atom within 0.06 Å of its measured place.", "Measured: density 5.95 g/cm³ (paraniite-(Y), single crystal, calculated from X-ray cell).", "Measured: volume 12.41 Å³/atom (293 K, diffraction)."], "structure": {"origin_choice": 2, "cell": {"a": 5.144, "c": 33.953}, "sites": [["Ca", "8e", 0, 0.25, 0.4591], ["Y", "4a", 0, 0.25, 0.125], ["W", "8e", 0, 0.25, 0.2978], ["As", "4b", 0, 0.25, 0.625], ["O", "16f", 0.1345, 0.0089, 0.2665], ["O", "16f", 0.1592, 0.474, 0.071], ["O", "16f", 0.1852, 0.0427, 0.5976]], "relaxed_in": "r²SCAN", "before_relaxation": {"source": "a measured one from the Crystallography Open Database", "space_group": "I4_1/a", "origin_choice": 2, "cell": {"a": 5.135, "c": 33.882}, "sites": [["Ca", "8e", 0, 0.25, 0.4583], ["Y", "4a", 0, 0.25, 0.125], ["W", "8e", 0, 0.25, 0.2968], ["As", "4b", 0, 0.25, 0.625], ["O", "16f", 0.1353, 0.0063, 0.266], ["O", "16f", 0.1559, 0.4784, 0.0705], ["O", "16f", 0.178, 0.034, 0.5977]]}}, "notes_on_the_results": {"notes": ["Through its 8 O, Ca shares edges with 2 Ca and 2 Y, and corners with 6 W and 2 As. Through its 8 O, Y shares edges with 4 Ca, and corners with 4 W and 4 As. Through its 4 O, W shares corners with 6 Ca and 2 Y. Through its 4 O, As shares corners with 4 Ca and 4 Y.", "The formation energy is relative to fcc Ca, hcp Y (ferromagnetic in r²SCAN, unlike the real metal; the moments lower that metal by about 40 meV per Y atom), bcc W, black As (not its usual form) and O₂ molecules.", "The relaxed crystal is itself among the listed phases, one from the Materials Project, and the Materials Project or the COD lists a sample in its space group.", "No moments survive from a start with parallel spins.", "Whether the band gap is direct is left open, since the calculated cell is nearly 3 copies of a smaller one, whose bands it folds together."]}, "run_times": {"relaxation_and_ground_state": ["The learned potential PET-MAD, first guess at the structure, which DFT may not use (36 atoms): 13 s on 4 vCPUs (Intel Xeon).", "r²SCAN single point, 2 runs (36 atoms): 10 s (25 k-points, spin-polarised) and 13 s (100 k-points) on 16 vCPUs (AMD EPYC).", "r²SCAN single point (36 atoms, 25 k-points): 13 s on 4 vCPUs (AMD EPYC).", "r²SCAN relaxation (36 atoms, 25 k-points, 5 steps): 10 s on 16 vCPUs (AMD EPYC).", "r²SCAN single point with band energies (36 atoms, 25 k-points, bands at 37 k-points): 14 s on 16 vCPUs (AMD EPYC).", "r²SCAN single point with band energies (36 atoms, 25 k-points, bands at 4 k-points): 16 s on 4 vCPUs (AMD EPYC).", "r²SCAN+SOC single point with band energies (36 atoms, 25 k-points, bands at 9 k-points): 25 s on 16 vCPUs (AMD EPYC).", "Together these used 22 vCPU-minutes."]}}